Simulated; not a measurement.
{"material": "amorphous Al₅₂Si₃₀Y₁₈ oxynitride with 13% N", "nominal_atomic_percent": {"Al": 20.4, "N": 7.9, "O": 52.87, "Si": 11.77, "Y": 7.06}, "how_its_cells_were_made": "The learned potential PET-MAD-S 1.6 cooled 6 melts of about 102 atoms (starting temperature 3500 to 4300 K) at 76 to 95 K/ps, with its pressure corrected to DFT's, to 45% of their starting temperature, and then to 300 K in a few ps. VASP, in r²SCAN+rVV10 without spin, then relaxed each glass's atoms and volume at 0 K. Springs kept the hot anions from pairing. So fast a quench leaves more disorder than a real glass has, and the composition may really crystallise or unmix.", "cell": "Number 1 of 6. One cell's values scatter about the glass's.", "atoms_in_the_cell": {"Al": 21, "N": 8, "O": 54, "Si": 12, "Y": 7}, "structure": {"method": "A learned potential's quench, last relaxed in r²SCAN+rVV10 by our DFT code.", "cubic_cell_side_angstrom": 10.78, "positions_angstrom": {"Al": [[4.88, 8.34, 4.47], [9.54, 1.66, 8.58], [6.89, 4.08, 0.2], [7.2, 7.95, 6.75], [9.47, 8.46, 1.79], [3.16, 5.65, 8.44], [9.12, 7.57, 9.12], [7.0, 4.74, 4.57], [2.14, 10.58, 9.72], [7.3, 0.48, 6.84], [0.15, 9.78, 7.45], [4.6, 5.98, 6.01], [1.03, 6.07, 1.62], [4.05, 4.96, 0.95], [4.37, 2.38, 10.02], [5.35, 6.49, 9.68], [1.19, 9.2, 1.37], [0.46, 5.01, 9.89], [10.56, 0.32, 3.17], [6.22, 1.7, 4.51], [1.43, 4.57, 6.81]], "N": [[6.19, 2.47, 10.47], [9.36, 9.68, 3.27], [3.58, 6.99, 4.63], [5.94, 8.21, 9.76], [8.8, 0.98, 10.23], [2.29, 9.06, 10.74], [7.71, 1.71, 8.1], [10.41, 0.78, 7.18]], "O": [[2.42, 7.35, 8.4], [4.33, 9.73, 8.06], [1.4, 10.33, 2.72], [0.67, 0.81, 10.22], [4.52, 9.25, 2.77], [7.57, 4.52, 9.39], [10.11, 8.85, 8.62], [8.72, 7.08, 2.62], [5.65, 7.52, 5.99], [6.68, 9.05, 3.84], [6.46, 7.19, 1.35], [4.7, 3.94, 2.27], [0.59, 8.71, 6.05], [1.04, 5.97, 3.5], [2.09, 0.73, 5.59], [1.12, 6.59, 10.57], [8.52, 8.06, 0.04], [4.94, 5.75, 8.14], [9.82, 5.86, 9.17], [10.06, 3.41, 9.08], [3.33, 3.66, 10.75], [8.66, 5.37, 4.63], [3.02, 5.32, 6.67], [0.37, 7.74, 1.91], [3.2, 1.08, 10.29], [5.56, 5.21, 0.05], [0.93, 2.98, 6.3], [7.82, 4.82, 1.48], [0.13, 5.44, 6.08], [7.87, 7.05, 8.02], [4.07, 9.76, 5.29], [4.34, 2.57, 8.24], [5.85, 1.3, 6.23], [5.92, 0.66, 3.08], [7.41, 3.0, 4.51], [3.59, 6.44, 10.25], [1.65, 4.68, 8.62], [10.32, 9.76, 0.79], [5.77, 4.69, 5.81], [0.6, 4.47, 0.82], [8.43, 8.36, 5.54], [6.15, 0.05, 9.61], [2.89, 5.95, 1.98], [10.42, 1.38, 1.72], [6.38, 5.91, 3.46], [2.67, 2.21, 2.62], [2.95, 4.38, 4.16], [4.46, 2.23, 4.4], [10.61, 1.49, 4.51], [7.87, 0.19, 5.2], [8.52, 4.2, 7.09], [6.87, 9.6, 7.48], [1.86, 10.19, 8.02], [6.82, 9.73, 1.22]], "Si": [[8.95, 4.56, 8.59], [8.19, 9.56, 4.44], [3.75, 3.23, 3.33], [5.75, 9.55, 8.75], [10.08, 0.53, 0.36], [5.99, 9.92, 2.6], [7.2, 1.31, 9.74], [0.64, 1.4, 5.96], [7.4, 6.19, 2.26], [6.92, 8.35, 0.34], [2.68, 5.92, 3.68], [2.33, 7.56, 10.03]], "Y": [[9.63, 3.65, 5.29], [1.63, 2.45, 0.74], [10.18, 7.01, 4.78], [3.83, 0.84, 6.99], [6.26, 3.52, 7.65], [2.66, 8.55, 6.56], [3.27, 0.25, 3.64]]}}, "density": {"method": "The volume that VASP's r²SCAN+rVV10 gave after the learned potential's quench.", "known_error": "It was 4% from the measured density (root mean square) in 45 oxide glasses and dense films.", "g_per_cm3": 3.32}, "thermal_conductivity": {"method": "Calculated by the harmonic theory of Allen and Feldman, in r²SCAN+rVV10 without spin, by our plane-wave PAW DFT code. That relaxed the cell's atoms again at its volume, to 0.003 eV/Å, and found its force constants by perturbation theory, at 500 eV and Γ. They were interpolated to 4×4×4 wavevectors, with the long-ranged forces of the Born charges. A mode's diffusivity sums its couplings to the others by the heat flux, and we gave that sum's delta function a Gaussian's standard deviation of 1.4 meV, which is four spacings of the lower half of the modes. The modes have Bose–Einstein statistics, and the structure is frozen at every temperature. Anharmonicity, the long free paths of sound waves, any electrons' heat and a film's interfaces are left out.", "known_error": "It usually reads low, and it failed its check on films. For about 55 bulk oxide glasses at room temperature, it gave a median 0.8 of the measured value, and 0.65 to 1.1 for eight in ten. About a quarter of those were measured as diffusivities, which we multiplied by our own heat capacities. For 19 oxide and nitride films the median was 0.8 too, but that range was 0.5 to 1.6, and it predicted the changes between one laboratory's films no better than assuming none. In–Zn and In–Ga–Zn oxides read 0.45 to 0.75, and no oxide of Hf or Zr could be checked. Other temperatures are nearly unchecked, and the cold values can be much lower still, as Si₃N₄'s was at 100 K.", "cautions": ["Some of these results are doubtful; see the notes after them."], "at_300_k_w_per_m_k": 1.04, "along_x_y_and_z_at_300_k_w_per_m_k": [0.989, 1.09, 1.04], "by_temperature_w_per_m_k": {"100 K": 0.463, "150 K": 0.678, "200 K": 0.838, "250 K": 0.955, "300 K": 1.04, "400 K": 1.15, "500 K": 1.22, "600 K": 1.26}, "notes_on_the_results": {"cautions": ["In this cell, some interpolated modes away from Γ are imaginary, and are left out."]}}, "dielectric_response": {"method": "Perturbation theory in r²SCAN+rVV10 by our DFT code, on a shifted 2×2×2 mesh, with the ions' part from the harmonic modes at Γ. One soft mode can dominate that part in a cell.", "known_error": "These weren't themselves checked against measurements. In 356 oxide cells both constants were a median 2% above those of a method in VASP, whose static constant erred by about 25% against measured oxides. That one was 1.6 to 1.8 times too high for five of nine films with much La or Zr, and only 0.4 to 0.6 of the four highest measured constants, those of Nb₂O₅, SrTa₂O₆, LaLuO₃ and a bismuth borate.", "electronic_dielectric_constant": 3.0, "static_dielectric_constant": 9.88, "mean_born_charges_e": {"Al": 2.73, "N": -2.16, "O": -1.9, "Si": 3.13, "Y": 3.61}}, "run_times": ["r²SCAN+rVV10 relaxation, perturbation theory with a field and Allen–Feldman sums in our DFT code (102 atoms): 462 s on 16 vCPUs (AMD EPYC)."]}